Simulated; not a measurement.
{"property": "core-level binding energies and their shifts (XPS)", "surface": "amorphous HfO₂ with 6.7 F per nm²", "species": "Si2H6 (disilane), adsorbed whole. 1 of its H is bonded to 1 Hf of the surface.", "structure_from": "r²SCAN+rVV10 in our DFT code relaxed it, after a search with a learned potential. It's the lowest structure found in which the adsorbate stays whole, and its reactions, which may lead lower, weren't searched for. In that functional it lies at -0.68 eV from the clean slab and the free adsorbate.", "slab": "The slab was cut from a glass that the learned potential PET-MAD-S 1.6 quenched from the melt, and that r²SCAN+rVV10 relaxed to zero stress. Its lower part is held, and carries three split water molecules. That potential placed the water, and annealed the slab, and r²SCAN+rVV10 then chose among several forms. The top's F atoms took the places of the hydroxyls from four split water molecules. Here its cell has 55 O, 28 Hf, 8 F, 12 H and 2 Si in all, on 1.19 nm², which makes 0.84 of the added species per nm². This is one patch of 1.2 nm² of one glass, whose sites differ from each other and from other patches'. The clean face is metastable, as a rearranged form of a slab of 97 atoms lies about 0.3 eV lower in r²SCAN+rVV10.", "definition": "A binding energy is the energy that takes one electron out of that atom's core shell, with the other electrons relaxed and the nuclei held, as in the main line of an X-ray photoelectron spectrum (XPS). It counts from the clean face's vacuum level, with the substrate's own lines held where they are on the clean face, as spectra are aligned in practice. A measured spectrum counts from the sample's Fermi level, and so lies several eV lower, so it's the distances between the lines here, the substrate's included, that compare with one. A shift is this line less the other, so that a positive one is a higher binding energy. Its initial-state part is the change in the depth of the shell's Kohn–Sham level without a hole, and its final-state part is the rest, which is negative where the hole is better screened. Satellites, multiplets and vibrations are left out.", "method": "Plane-wave PAW DFT in VASP 6.6.1, in r²SCAN, HSE06 and PBEsol, all on that one structure, with a cutoff of 450 eV, real-space projectors, Gaussian smearing of 0.05 eV, the Γ point, and the Coulomb kernel cut off across the vacuum. The PAW files are O, Hf_sv_GW, F, H and Si_GW. Each energy is the difference of two self-consistent total energies, with and without the hole (ΔSCF). The hole is spherical and has no spin, and the rest of the core is frozen. The runs have no spin. The electron leaves the slab. Our own classical correction turns the thin slab, with a hole in every cell, into a thick solid with one hole. It treats the hole as a charge in a layered dielectric (after Komsa and Pasquarello, Phys. Rev. Lett. 110, 095505, 2013), whose permittivity is the slab's own answer to a field in r²SCAN. With a hole the bands' fillings are held, with few or no empty bands, so VASP's warnings of too few bands and of their order are expected. The energy is minimised until a step gains under 3 meV, or for at most 16 steps (twice, if those still gain over 30), in PBEsol from the ground state's orbitals, and then in each other functional from the last one's. That aims at the state which grows out of the ground state, though where the hole pulls an empty level down, electrons can drift into it. Charges are Bader's, from critic2, and count the hole's own. They're only a rough guide to a shift, since a hole makes its atom's basin swell, and the border between two atoms of one element moves easily. So a species' gain of Bader electrons overstates what the hole draws from the slab, most of all where its atom is bonded to the surface. A bond here is a distance within about 0.4 Å of the sum of two covalent radii.", "scale": "The calculation gives only differences, so each functional is made to match one measured line of each element, which no shift depends on: Si 2p3/2 at 107.1 eV in SiH4 gas (our estimate from the 107.3 eV that Ozaki et al., 2016 give for Si 2p, which we take for the doublet's centre); Hf 4f7/2 at 14.2 eV from the Fermi level in hafnium (as given by the X-Ray Data Booklet), with HSE06 made to match r²SCAN on HfCl4 gas instead; O 1s at 539.9 eV in H2O gas (as given by Ozaki et al., 2016). ", "known_errors": "Our lab check was on OH, water and small molecules on oxides, half of them on TiO₂. r²SCAN missed 14 measured shifts between two lines of one element in one sample by 0.30 eV on average, or 11% of their mean size (HSE06 by 0.31 eV and PBEsol by 0.29 eV), and by 1.1 at most, and had the right sign in 14 of the 14 of 0.2 eV or more. It missed 4 distances between lines of unlike elements by 0.34 eV on average, or 0.16% (HSE06 by 0.26 eV and PBEsol by 0.53 eV), and by 0.5 at most. That met our own marks. It had no case like this one, with such a species on this sort of substrate, so these values' errors may be larger. A transition metal's own line in a compound is less sure: r²SCAN missed 6 measured shifts of Ti, Cr, Fe and Co between gases by 0.45 eV on average, or 18% (HSE06 by 0.30 eV). The scale of Hf is set in a metallic crystal, and carries over to other materials less well. On such scales r²SCAN's binding energies of gases were off from measurements by -0.1 to +0.1 eV for Sn, -1.2 to -0.3 eV for Ti, -1.1 to -0.3 eV for Cr, +0.3 to +0.4 eV for Fe and +0.2 to +0.9 eV for Co (at most 0.3%), and no other element was tested. A distance between such a line and another element's has that error too, and shifts between like compounds should be surer. On the molecules by which we chose the PAW files, r²SCAN's shifts differed on average from those of all-electron PySCF, whose whole core relaxes, by 0.18 eV for Si (7%; 6 molecules; 0.11 eV in the final-state part alone), 0.04 eV for Hf (2%; 3 molecules; 0.25 eV in the final-state part alone) and 0.03 eV for O (2%; 8 molecules; 0.05 eV in the final-state part alone). In tests on a few insulators and semiconductors, a line moved by 0.03 eV on average and 0.16 at most with the holes twice as far apart, at the same coverage (21 holes, in PBEsol); by 0.03 eV on average and 0.10 at most with a thicker slab (9 holes, in PBEsol); by 0.01 eV on average and 0.08 at most with a finer k-mesh (15 holes, in PBEsol); by 0.03 eV on average and 0.13 at most with a cutoff of 600 eV and exact projectors (9 holes, in r²SCAN). Between our thin slabs of one compound, the distance of the substrate's own lines from each other varies by up to about 0.4 eV (0.7 in SrTiO₃). No shift of a surface species from a free molecule was checked against measurements, and such a one also has the error of the face's vacuum level. The lines are for this coverage, and include the field of the species in the other cells. In three PBEsol tests outside metals, a quarter of the coverage moved a line by 0.14 to 0.37 eV, or 14 to 27% of the species' change to the vacuum level. A line also depends on its structure: bonds 0.02 Å shorter moved one molecule's Hf 4f by 0.22 eV.", "substrate": {"about": "Its own lines are of a hole on one atom near the clean slab's middle, which is only 7 Å under its outermost atoms, moved by their initial-state shifts to the mean of that element's atoms there.", "binding_energy_eV": {"Hf 4f7/2": {"r²SCAN": 21.88, "HSE06": 21.89, "PBEsol": 21.55}, "O 1s": {"r²SCAN": 535.63, "HSE06": 535.63, "PBEsol": 535.78}}, "standard_deviation_of_those_atoms'_levels_in_r²SCAN_eV": {"Hf": 0.26, "O": 0.31}, "electronic_permittivity_in_the_slab's_middle_in_r²SCAN": 4.3, "change_of_the_vacuum_level_from_the_clean_face's_in_r²SCAN_eV": -0.49}, "lines": [{"line": "Si 2p3/2", "atom": "Si1", "which_is": "Si in Si2H6, bonded to 3 H and Si", "atoms_like_it_with_itself": 2, "bond_lengths_ang": {"H": [1.48, 1.49, 1.5], "Si": [2.34]}, "height_over_the_clean_face's_outermost_heavy_atom_ang": -0.5, "binding_energy_eV": {"r²SCAN": 106.66, "HSE06": 106.73, "PBEsol": 106.6}, "shifts": [{"from": "free Si2H6's Si bonded to 3 H and Si", "eV": {"r²SCAN": 0.08, "HSE06": 0.14, "PBEsol": -0.02}, "initial-state_part_in_r²SCAN_eV": 1.31, "final-state_part_in_r²SCAN_eV": -1.23}], "in_r²SCAN": {"bader_charge_without_and_with_the_hole_e": [1.94, 0.86], "species'_gain_of_bader_electrons_with_the_hole": 0.12, "range_of_the_like_atoms'_initial-state_shifts_from_this_one_eV": [0.0, 0.06], "correction_for_the_hole's_images_already_included_eV": 2.85}}, {"line": "Hf 4f7/2", "atom": "Hf2", "which_is": "surface Hf bonded to 3 O, 4 F and H", "atoms_like_it_with_itself": 1, "bond_lengths_ang": {"O": [1.97, 2.02, 2.03], "F": [2.18, 2.23, 2.25, 2.52], "H": [2.27]}, "height_over_the_clean_face's_outermost_heavy_atom_ang": -2.7, "binding_energy_eV": {"r²SCAN": 22.75, "HSE06": 22.78, "PBEsol": 22.34}, "shifts": [{"from": "the substrate's own line", "eV": {"r²SCAN": 0.86, "HSE06": 0.9, "PBEsol": 0.79}, "initial-state_part_in_r²SCAN_eV": 0.71, "final-state_part_in_r²SCAN_eV": 0.15}], "in_r²SCAN": {"bader_charge_without_and_with_the_hole_e": [2.68, 2.84], "correction_for_the_hole's_images_already_included_eV": 2.47}}], "agreement_of_the_functionals": {"shifts_whose_sign_they_agree_on": 1, "shifts_whose_sign_they_disagree_on": 0, "other_shifts_within_0.1_eV_of_zero_in_one_or_more": 1, "their_mean_span": "0.13 eV, or 27% of the shifts' mean size"}, "clean_face's_top_atoms'_binding_energies_in_r²SCAN_eV": ["Hf bonded to 5 O and F, 3.2 Å deep: 22.53", "Hf bonded to 6 O and F, 3.5 Å deep: 22.35", "Hf bonded to 5 F and O, 1.8 Å deep: 23.44", "Hf bonded to 3 O and 4 F, 2.7 Å deep: 22.87", "Hf bonded to 4 O and 2 F, 3.4 Å deep: 22.77"], "structure": {"about": "In Å, with z along the outward normal. The atoms with lines are numbered, and the rest of the species and the slab's nearest atoms follow.", "cell_ang": [[11.045, 0.0, 0.0], [-0.301, 10.819, 0.0], [0.0, 0.0, 24.0]], "atoms": ["Si1 0.00 0.00 0.00", "Hf2 -3.54 -0.73 -2.13", "H 1.02 0.13 1.07", "H 0.48 -1.14 -0.85", "H -0.02 1.21 -0.84", "Si -2.03 -0.53 1.03", "H -1.87 -1.76 1.84", "H -3.17 -0.82 0.11", "H -2.48 0.61 1.88", "O -4.38 0.41 -3.51", "O -3.75 -2.18 -3.52", "O -1.73 -0.42 -2.98", "F -4.84 -2.33 -1.42", "F -2.94 1.28 -1.35", "F -5.30 0.32 -1.18", "Hf -0.37 -2.12 -2.86", "F -1.79 -2.40 -1.43", "F -1.40 3.33 -1.10", "O 1.65 -2.65 -2.72", "O 0.13 2.40 -3.30", "O 0.62 -0.57 -3.76", "F -3.91 2.97 0.55", "O -6.64 -1.15 -3.03", "Hf -6.26 0.97 -2.93", "Hf -5.65 -3.04 -3.30", "Hf -3.02 -2.03 -5.41"]}, "run_times": ["the ground state of a slab in VASP, in PBEsol and then r²SCAN and then HSE06, with its answer to a field (105 atoms): 1,817 s on 16 vCPUs (AMD EPYC).", "a core hole of a slab in VASP, in PBEsol and then r²SCAN and then HSE06, 2 runs (105 atoms): 1,329 to 1,575 s each on 16 vCPUs (AMD EPYC, Intel Xeon)."]}